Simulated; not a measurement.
{"formula": "Sc5In6", "space_group": "Immm", "property": "orbital make-up of the electronic states", "method": {"name": "r²SCAN, with Löwdin's projections of the states", "program": "our DFT code", "known_error": "In our tests on 61 crystals, our DFT code and VASP agreed within 0.05 eV on a centre and 1 point on a share nine times in ten, but another choice of orbitals often changes a share by 10 to 60% of itself, and typically moves a centre by 0.1 eV, or by 0.3 for an early metal's d and 0.7 for a metal's p."}, "notes": ["Our DFT code projects the states on free atoms' orbitals, made orthogonal by Löwdin's method, and our own script averages over energy, so counts and shares are approximate.", "A shell's centre is the mean energy of the middle 80% of its filled states, over all its element's atoms, and its marks are the means around their 10% and 90% points. Its count includes its share of the bonds, so a formally empty shell has one too.", "Energies are from the Fermi level, and states are counted down to −17 eV. A shell may have gaps between its marks, so its centre is a mean and needn't be a level. Weight in a distant band can pull a mark far out, and the centre too.", "Densities of states are of both spins, and are converged to about 5%, except beside narrow peaks and in dips. Those at the Fermi level are averaged over about 0.1 eV, so beside a steep edge they take in its tail.", "The rest of the states lies in shells that aren't named, such as most elements' outer s, or in no orbital, as between the atoms. Most metals' empty p shells aren't projected on, so their neighbours' counts and shares take in part of that weight.", "The d shell of Sc is wide enough to take in part of the neighbours' states, so its weight in the filled states and at the Fermi level can be too high.", "These states are calculated without spin–orbit coupling, which would split In 5p."], "caution": "The crystal's structure or ground state is in some doubt; see the notes after the results.", "structure": {"cell": {"a": 4.958, "b": 7.019, "c": 14.78}, "sites": [["Sc", "2a", 0, 0, 0], ["Sc", "4i", 0, 0, 0.3201], ["Sc", "4j", 0.5, 0, 0.158], ["In", "4h", 0, 0.214, 0.5], ["In", "8l", 0, 0.27, 0.1565]], "relaxed_in": "r²SCAN", "starting_structure": "a calculated one from the Alexandria database"}, "values": {"filled_shells": {"Sc 3d": {"electrons_per_atom": 1.9, "centre_eV": -1.59, "lower_mark_eV": -5.0, "upper_mark_eV": -0.2}, "In 5s": {"electrons_per_atom": 1.2, "centre_eV": -5.87, "lower_mark_eV": -7.8, "upper_mark_eV": -2.9}, "In 5p": {"electrons_per_atom": 2.3, "centre_eV": -2.52, "lower_mark_eV": -6.2, "upper_mark_eV": -0.7}}, "states_at_the_fermi_level_per_eV_per_atom": 0.61, "mean_states_per_eV_per_atom_in_ranges_from_the_fermi_level": {"−1.5 to 0 eV": 0.57, "−0.3 to 0 eV": 0.63, "0 to 0.3 eV": 0.59, "0 to 1.5 eV": 0.97}, "shares_at_the_fermi_level_percent": {"Sc 3d": 73, "In 5p": 20, "In 5s": 3, "the rest": 4}, "states_at_the_fermi_level_per_eV_per_atom_of_its_element": {"Sc 3d": 0.97, "In 5s": 0.03, "In 5p": 0.23}}, "ground_state": {"method": "r²SCAN", "program": "our DFT code", "energy_above_hull_meV_per_atom": 67, "magnetic_order": "ferromagnetic", "kind_of_order_is_decided_in_this_method": false}, "notes_on_the_results": {"notes": ["Within 1.5 eV of the Fermi level the density of states, per eV and atom and averaged over about 0.1 eV, is highest (1.38) at the upper end of that range. Within 1.5 eV of the Fermi level it is lowest (0.51) at −0.60 eV.", "The remaining notes are on the crystal's structure and ground state.", "The magnetic order is undecided, since the lowest states are too close to rank with confidence. DFT often gives a metal weak moments that the real one lacks, so this one's may not be real."]}, "run_times": {"this_property": ["Our DFT code, r²SCAN single point with density of states (11 atoms, 8×8×8 k-mesh, 14×14×14 k-mesh for the density of states, spin-polarised): 2.0 min on 16 vCPUs (AMD EPYC)."]}}